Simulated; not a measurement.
{"formula": "PbAs2O6", "space_group": "P-31m", "property": "electronic permittivity and Born charges", "method": {"name": "HSE06 perturbation theory, with the ions held, on the structure from r²SCAN", "program": "dft", "known_error": "In our tests of HSE06 on 19 crystals without moments, the electronic permittivity was typically 2% from the measured one, and at worst 35% too low."}, "notes": ["The indices and the reflectance, at normal incidence, hold well below the gap and above the vibrations, and the polarisability is by Clausius and Mossotti's relation. A single permittivity is a mean over directions, and the single index and the reflectance follow from the mean electronic permittivity. The principal indices are listed lowest first, and the birefringence is their spread.", "Tensors have x along a and y in the plane of a and b, and a Born tensor is that of the atom at its site's listed position, with a row for each direction of the field.", "The structure's stability wasn't tested in HSE06.", "The values leave out spin–orbit coupling.", "The remaining notes are on the crystal's structure and ground state.", "The gap in r²SCAN is typically 20 to 30% too narrow, by our tests.", "With spin–orbit coupling a gap in r²SCAN is usually too narrow, so it needn't be nearer the real one than the gap without."], "structure": {"cell": {"a": 4.889, "c": 5.528}, "sites": [["Pb", "1a", 0, 0, 0], ["As", "2d", "1/3", "2/3", 0.5], ["O", "6k", 0.3841, 0, 0.3127]], "relaxed_in": "r²SCAN", "starting_structure": "a calculated one from the Materials Project"}, "values": {"electronic_permittivity": 3.92, "refractive_index": 1.98, "principal_refractive_indices": [1.974, 1.981, 1.981], "birefringence": 0.008, "reflectance_below_the_gap": 0.108, "electronic_polarisability_Å3_per_formula_unit": 13.5, "electronic_permittivity_tensor": [[3.93, 0, 0], [0, 3.93, 0], [0, 0, 3.9]], "born_charges_e": [{"site": "Pb", "mean": 3.57, "tensor": [[2.94, 0, 0], [0, 2.94, 0], [0, 0, 4.82]]}, {"site": "As", "mean": 4.5, "tensor": [[5.01, 0, 0], [0, 5.01, 0], [0, 0, 3.47]]}, {"site": "O", "mean": -2.09, "tensor": [[-1.93, 0, -0.8], [0, -2.39, 0], [-0.72, 0, -1.96]]}]}, "measured": ["Measured: refractive index 2.2 (average index).", "Measured: refractive index 2.2 (at 589 nm)."], "ground_state": {"method": "r²SCAN", "program": "dft", "energy_above_hull_meV_per_atom": 0, "magnetic_order": "none"}, "run_times": {"this_property": ["HSE06 single point (9 atoms, 3×3×3 k-mesh): 4 s on 16 vCPUs (AMD EPYC).", "HSE06 DFPT permittivity and Born charges with their ground state (9 atoms, 3×3×3 k-mesh, further k-points of its own for the field's response): 21 s on 16 vCPUs (AMD EPYC).", "Together these used 6.7 vCPU-minutes."]}}